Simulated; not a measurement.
{"formula": "In7GeIrO8", "space_group": "F-43m", "property": "surface energy and band edges", "of": {"face": "(1 1 1)", "terminations": ["3 O, with In3Ge at 0.59 Å beneath it as cut", "3 O, with 4 In at 0.70 Å beneath it as cut"]}, "method": {"name": "r²SCAN on a slab", "program": "dft"}, "notes": ["The cut breaks 13.4 In–O (2.22 to 2.37 Å) bonds per nm², for the two new faces together.", "The slab's two sides differ, so its energy and stress are their means, and any pair of numbers is in the order of the terminations.", "The slab is bare and stoichiometric. A learned potential (PET-OMat) chose its cut.", "The values leave out spin–orbit coupling.", "The remaining notes are on the crystal's structure and ground state.", "The gap of an oxide of Zn, Cd, In or tetravalent Sn in r²SCAN is often half the real one."], "caution": "Some of these results are doubtful; see the notes after them.", "structure": {"cell": {"a": 10.162}, "sites": [["In", "4a", 0, 0, 0], ["In", "24g", 0.5007, 0.25, 0.25], ["Ge", "4b", 0.5, 0.5, 0.5], ["Ir", "4c", 0.25, 0.25, 0.25], ["O", "16e", 0.6011, 0.6011, 0.6011], ["O", "16e", 0.8796, 0.8796, 0.8796]], "relaxed_in": "r²SCAN", "starting_structure": "a calculated one from the Materials Project", "slab": {"atoms": 51, "thickness_A": 17.6, "surface_cell": {"a": 7.19, "b": 7.19, "gamma": 120.0}}}, "values": {"mean_surface_energy_J_per_m2": null, "ionisation_energy_eV": null, "electron_affinity_eV": null}, "ground_state": {"method": "r²SCAN", "program": "dft", "energy_above_hull_meV_per_atom": 0, "magnetic_order": "none"}, "notes_on_the_results": {"notes": ["As cut, the slab seems to have an electric field inside, from a polar cut or from charge that passes between its sides, and it wasn't relaxed. Another termination of this face needn't have one. Such a field tilts a slab's levels, and makes its energy depend on its thickness. So its figures are unreliable, and none is given as a value."], "on_the_method": {"known_error": "None applies, since it gives no value."}}, "run_times": {"this_property": ["The learned potential PET-OMat, first guess at the structure, which DFT may not use (17 atoms): 9 s on 4 vCPUs (AMD EPYC).", "The learned potential PET-OMat, screening and relaxations of candidate slabs, 3 runs (at most 128 atoms): from 2.4 min (1 face) to 4.5 min (7 faces) on 16 vCPUs (AMD EPYC), summing to 9.3 min.", "r²SCAN single point, 6 runs: from 16 s (51 atoms, 16 k-points, cell with vacuum) to 2.3 min (136 atoms, 8 k-points, cell with vacuum) on 16 vCPUs (AMD EPYC), summing to 5.4 min.", "r²SCAN single point, 4 runs: from 24 s (17 atoms, 96 k-points) to 65 s (51 atoms, 6 k-points, cell with vacuum) on 4 vCPUs (AMD EPYC), summing to 2.9 min.", "r²SCAN relaxation in a fixed cell, 2 runs (12 k-points, cell with vacuum): 56 s (51 atoms, 6 steps) and 89 s (85 atoms, 5 steps) on 16 vCPUs (AMD EPYC).", "r²SCAN single point with band energies (85 atoms, 12 k-points, bands at 14 k-points, cell with vacuum): 1.8 min on 16 vCPUs (AMD EPYC).", "r²SCAN single point with band energies (17 atoms, 4×4×4 k-mesh, bands at 1 k-point): 10 s on 4 vCPUs (AMD EPYC).", "HSE06 single point, 2 runs: 29 s (17 atoms, 4×4×4 k-mesh) and 2.0 min (51 atoms, 6 k-points, cell with vacuum) on 16 vCPUs (AMD EPYC).", "Together these used 5.9 vCPU-hours.", "These runs were for 3 cuts of its faces together."]}}